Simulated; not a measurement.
{"formula": "ScTiRu2", "space_group": "P4/mmm", "property": "optical response and colour of a metal", "method": {"name": "r²SCAN", "program": "dft", "known_error": "In our tests on 21 metals, its reflectance near 633 nm missed the measured one by 4 percentage points in the median, but by 19 to 28 in copper, TiN and AuAl₂, and in an earlier test by 38 in VN."}, "notes": ["The spectrum is that of independent particles, without local fields or spin–orbit coupling. The free electrons' damping isn't calculated, but taken as 0.1 eV. The transitions between bands are smeared by 0.1 eV, and their lifetimes, which would smooth peaks and dips, are left out.", "A reflectance is a flat surface's at normal incidence, and the colour is that of its mirror reflection in daylight. They and ε are means over polarisations. The film is free-standing and has that mean ε, and the sunlight is AM1.5G. The sphere is far smaller than the wavelength, and a value for a range is a mean over photon energy.", "The lowest plasmon is taken as the first energy at which ε₁ rises through zero with an ε₂ under 2, or under 5 if that zero is sharp. The strongest peak of energy loss can lie far higher. Over 8 eV ε₁ often grazes zero, so the plasmon can be many eV wide, and another zero could have counted. Its energy hasn't been tested against measurement."], "values": {"unscreened_plasma_energy_of_free_electrons_eV": 6.0, "least_unscreened_plasma_energy_over_polarisations_eV": 5.68, "polarisation_of_plasmon_and_onset": "none, as they are those of the mean ε", "lowest_plasmon_eV": 10.91, "interband_onset_eV": null, "reflectance_percent": {"450 nm": 52, "550 nm": 54, "633 nm": 55, "650 nm": 55}, "permittivity_at_633_nm": {"ε1": 12, "ε2": 28}, "interband_ε2": {"0.5 eV": 23, "0.75 eV": 18, "1 eV": 5.7, "1.25 eV": 3.5, "1.5 eV": 9.2, "2 eV": 27, "3 eV": 26, "5 eV": 13}, "colour_CIELAB": {"L*": 78, "a*": -1, "b*": 1, "C*": 2}, "sunlight_absorbed_by_an_opaque_piece_percent": 43, "daylight_through_a_10_nm_film_percent": 16, "width_of_hyperbolic_range_eV": 0.0, "absorption_of_a_small_sphere_in_water_um2_per_um3": {"400 to 700 nm": 8.5, "700 to 1350 nm": 6.5}, "mean_interband_ε2_from_800_to_2500_nm": 11}, "structure": {"cell": {"a": 3.116, "c": 6.31}, "sites": [["Sc", "1a", 0, 0, 0], ["Ti", "1b", 0, 0, 0.5], ["Ru", "2h", 0.5, 0.5, 0.2655]], "relaxed_in": "r²SCAN", "starting_structure": "a calculated one from the Open Quantum Materials Database"}, "ground_state": {"method": "r²SCAN", "program": "dft", "energy_above_hull_meV_per_atom": 0, "magnetic_order": "none"}, "notes_on_the_results": {"notes": ["The free electrons' plasma energy is 6.00 eV (6.2 across c and 5.7 along c). The mean ε₁ first rises through zero at 1.24 eV, but with an ε₂ of 5.3 that is too damped to count as a plasmon. The lowest zero that is sharp, or has little loss, is the plasmon at 10.91 eV.", "Up to 8 eV, the mean ε₂ of the transitions between bands has a local peak of 27 at 2.0 eV. It is already over 1 at 0.3 eV, the lowest energy that is looked at, so no onset is given. A clear window, in which it stays under 1 just above the plasmon, is looked for only where the plasmon lies under 5 eV.", "Between 0.5 and 5 eV, a small sphere of it in water absorbs with its most prominent peak at 1.20 eV, where its cross-section for each volume is 22 μm² per μm³ and ε is −3.6 + 5.3i for the polarisation that absorbs most. By 5 eV that cross-section has risen further, to 37. The sphere's plasmon needs ε₁ near −3.5 and a small ε₂.", "From 3.12 eV to 3.66 eV, ε₁ is negative for one polarisation and positive for another, and that is the widest of several such stretches. But to count as hyperbolic it has to be larger in size than ε₂ in both, and no such range is 0.05 eV wide. Within that stretch it comes nearest at 3.24 eV, where ε is 2.7 + 25i across c and −2.6 + 25i along c."]}, "run_times": {"this_property": ["r²SCAN single point with independent-particle optics (4 atoms, 968 k-points, 484-point k-mesh for the optics, 68 bands, k·p interpolation between the k-points): 35 s on 4 vCPUs (AMD EPYC)."]}}